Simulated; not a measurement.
{"molecule": "Al(allyl)Me2", "what": "The cross section and rate for the ionisation of (allyl)dimethylaluminium by electrons, with its polarisability, in the gas", "formula": "C5H11Al", "ligands": {"allyl": "allyl", "Me": "methyl"}, "about": "Each species is calculated as one molecule in vacuum, in its lowest form found. Molecules are chosen to fill series, and some have never been made.", "series": ["The ions of M(allyl)Me2, in the gas", "The ions of AlMe2X, in the gas", "The ions of Al(allyl)₃₋ₙMeₙ, in the gas", "The ions of Al(allyl)Meₙ, in the gas"], "method": {"structure": "The lowest form found of the neutral, a singlet, from starts that the learned potential OrbMol-v2 proposed. It was relaxed in ωB97X-D3(BJ), in PySCF.", "cross_section": "The binary-encounter-Bethe (BEB) model of Kim and Rudd (Phys. Rev. A 50, 3954), a formula with no fitted constant, on the binding and kinetic energies of Hartree–Fock orbitals from PySCF 2.15.1. Those are in def2-TZVP. The level with the largest share (98%) of the orbital that ωB97X-D3(BJ)'s ion lacks is moved to ωB97M-V's vertical ionisation energy, as is any that lies above that, and the others keep Hartree–Fock's energies, which are often too deep. The rates depend strongly on those levels, so they're rougher than the peak. It's the total over all the ions that a collision gives, but leaves out excitation followed by autoionisation. Orbitals of like energies are listed together. Atoms beyond Ne have that basis uncontracted, and SBKJC core potentials, after Huo and Kim (Chem. Phys. Lett. 319, 576). Ionisation from those cores is left out.", "on_G₀W₀'s_levels": "The same sum, on ωB97X-D3(BJ)'s orbitals in that basis, with their binding energies from PySCF's G₀W₀ (density-fitted, by analytic continuation), and with no level moved. Each estimates a band of the photoelectron spectrum, without spin–orbit coupling, though beyond about 20 eV a real band often breaks up into satellites. Levels that DFT puts deeper than 40 eV only keep DFT's energies, and are marked so. A level's make-up is Löwdin's, in the free atoms' orbitals.", "dipole_and_polarisability": "ωB97M-V without its VV10 term, in PySCF, with all electrons in x2c-TZVPPall and diffuse functions. The polarisability is the electronic part alone, from the dipole in small static fields."}, "checks_against_measurements": ["On 13 measured peak cross sections of main-group molecules (etchants, CO2 and halides of Si, Ga, Ge and Sn), BEB on Hartree–Fock's levels is off by a mean of 1.54 Å² (20.6%), and it misses the limits that were set beforehand (20% in values, 50% in their differences, and 85% of those with the right sign). Its mean signed error is -9.8%, and its largest is 3.71 Å². Its differences between related molecules are 38% off, and 10 of the 11 that are clearly not zero have the right sign. On those 13, BEB on G₀W₀'s levels is off by 22.7%, and misses the limits too. On 7 more (alcohols, oxides of nitrogen and C2H2), which are too few to judge, the two are off by 12.5% and 20.6%, or 16.1% and 19.5% with a rough value for SiMe4.", "The rates, and the cross sections away from the peak, aren't checked.", "On 240 measured photoelectron bands up to 20 eV, of 50 small closed-shell molecules with no metal (matched in order), G₀W₀ is off by a mean of 0.24 eV (1.6%) and at most 1.0 eV, which passes the limit of 3% that was set beforehand. On 58 measured first bands of closed shells, many with heavy atoms, G₀W₀ is off by a mean of 0.15 eV (1.3%) and at most 0.5 eV, which passes the limit of 3% that was set beforehand. Radicals' aren't checked.", "On 16 measured polarisabilities (of hydrides, halides, three metallocenes and OsO4), ωB97M-V is off by a mean of 0.31 Å³ (3.6%), which passes the limit of 6% that was set beforehand, as do its trends. It had no case like this one, so this counts as unchecked."], "vertical_ionisation_energy_eV": {"ωB97M-V": 8.61, "PBE0-D3(BJ)": 8.47, "r²SCAN-D4": 8.4, "B2GP-PLYP-D3(BJ)": 8.59, "CCSD(T)": 8.69}, "Hartree–Fock_orbitals_[binding_eV,kinetic_eV,electrons]": [[9.0, 27.1, 2, "moved to the ionisation energy"], [10.5, 27.3, 2], [11.4, 27.2, 2], [13.6, 27.7, 2], [14.2, 25.1, 6], [14.4, 28.2, 2], [14.5, 24.9, 2], [14.9, 23.8, 2], [16.2, 30.9, 2], [17.9, 26.9, 2], [20.8, 32.2, 2], [24.6, 32.0, 4], [25.1, 36.8, 2], [29.7, 38.3, 2], [305.2, 435.9, 10]], "BEB_cross_section_Å²": {"10 eV": 0.295, "12 eV": 0.961, "15 eV": 2.48, "20 eV": 6.29, "30 eV": 11.6, "50 eV": 15.7, "70 eV": 16.4, "100 eV": 15.8, "200 eV": 12.2, "500 eV": 7.02, "1000 eV": 4.22}, "its_peak": {"eV": 70, "Å²": 16.4}, "BEB_rate_coefficient_for_Maxwellian_electrons_m³_per_s": {"kT = 2 eV": {"value": 5.2e-16, "with_the_methods'_highest_and_lowest_ionisation_energies": [5e-16, 5.7e-16]}, "kT = 3 eV": {"value": 3.8e-15, "with_the_methods'_highest_and_lowest_ionisation_energies": [3.7e-15, 4e-15]}, "kT = 5 eV": {"value": 2.3e-14, "with_the_methods'_highest_and_lowest_ionisation_energies": [2.3e-14, 2.4e-14]}, "kT = 10 eV": {"value": 1.2e-13, "with_the_methods'_highest_and_lowest_ionisation_energies": [1.2e-13, 1.2e-13]}}, "on_G₀W₀'s_levels": {"G₀W₀_levels_[binding_eV,kinetic_eV,electrons,make-up]": [[8.8, 28.4, 2, "83% C 2p"], [10.0, 28.1, 2, "77% C 2p"], [10.9, 28.1, 2, "80% C 2p"], [12.8, 28.9, 2, "60% C 2p, 34% H 1s"], [13.4, 27.7, 6, "61% C 2p, 35% H 1s"], [13.8, 24.1, 6, "63% C 2p, 29% H 1s"], [14.9, 30.8, 2, "71% C 2p, 23% H 1s"], [16.4, 27.3, 2, "65% C 2p, 27% H 1s"], [18.7, 32.7, 2, "37% C 2p, 33% H 1s"], [21.6, 32.8, 4, "51% C 2s, 38% H 1s"], [21.9, 37.5, 2, "48% C 2s, 24% H 1s"], [25.4, 38.8, 2, "65% C 2s"], [279.2, 435.5, 10, "99% C 1s", "DFT's"]], "BEB_cross_section_Å²": {"10 eV": 0.242, "12 eV": 1.06, "15 eV": 3.06, "20 eV": 7.34, "30 eV": 13.2, "50 eV": 17.5, "70 eV": 18.1, "100 eV": 17.3, "200 eV": 13.3, "500 eV": 7.59, "1000 eV": 4.55}, "its_peak": {"eV": 68, "Å²": 18.1}, "BEB_rate_coefficient_for_Maxwellian_electrons_m³_per_s": {"kT = 2 eV": 5.8e-16, "kT = 3 eV": 4.3e-15, "kT = 5 eV": 2.7e-14, "kT = 10 eV": 1.3e-13}, "agreement": "Its first level, at 8.79 eV, is 2% above ωB97M-V's vertical ionisation energy. Its peak is 10% above that on Hartree–Fock's levels, and its rate at kT = 3 eV is 15% above theirs."}, "in_ωB97M-V": {"dipole_moment_D": 0.67, "mean_polarisability_Å³": 13.5}, "atoms_in_ωB97X-D3(BJ)_Å": "Al 0.000 0.000 0.000; C 1.105 -0.472 2.306; C 1.065 0.803 1.837; C -0.141 1.486 1.330; H 0.190 -1.009 2.583; H 2.057 -0.964 2.520; H 2.030 1.276 1.608; H 0.009 2.538 1.069; H -1.041 1.328 1.942; C 1.275 0.125 -1.477; H 2.057 0.882 -1.301; H 0.760 0.403 -2.414; H 1.778 -0.838 -1.668; C -1.352 -1.409 0.115; H -1.900 -1.402 1.071; H -2.100 -1.279 -0.687; H -0.917 -2.414 -0.018", "run_times": ["ωB97X-D3(BJ) relaxations of a neutral species, with its vibrations, and its single points in four functionals and with spin–orbit coupling, and its ions at that structure, its Hartree–Fock orbitals and its dipole in small fields, in PySCF (17 atoms): 386 s on 8 vCPUs (Intel Xeon).", "ωB97X-D3(BJ) single points of a neutral and its cation, with the neutral's Hartree–Fock orbitals and G0W0 levels, in PySCF (17 atoms): 64 s on 4 vCPUs (AMD EPYC)."]}